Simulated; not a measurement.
{"material": "amorphous Si₂₃Sb₂₁Ag₅Te₅₁", "nominal_atomic_percent": {"Ag": 5.0, "Sb": 21.0, "Si": 23.0, "Te": 51.0}, "how_its_cells_were_made": "The learned potential PET-MAD-S 1.6 cooled 6 melts of about 100 atoms (starting temperature 1400 to 1500 K) at 15 to 17 K/ps, under 1 GPa and with its pressure corrected to DFT's, to 45% of their starting temperature, and then to 300 K in a few ps. VASP, in r²SCAN+rVV10 without spin, then relaxed each glass's atoms and volume at 0 K. The melts were cooled under a load, which was chosen to bring six trial glasses near their measured densities. So fast a quench leaves more disorder than a real glass has, and the composition may really crystallise or unmix.", "cell": "Number 2 of 6. One cell's values scatter about the glass's.", "atoms_in_the_cell": {"Ag": 5, "Sb": 21, "Si": 23, "Te": 51}, "structure": {"method": "A learned potential's quench, last relaxed in r²SCAN+rVV10 by our DFT code.", "cubic_cell_side_angstrom": 14.813, "positions_angstrom": {"Ag": [[8.02, 13.29, 12.91], [11.48, 13.17, 6.2], [12.92, 14.15, 10.23], [9.24, 7.16, 7.83], [9.21, 0.3, 5.9]], "Sb": [[6.51, 8.55, 12.4], [0.9, 5.41, 5.63], [1.09, 10.1, 1.96], [9.72, 2.4, 3.92], [3.94, 1.4, 1.72], [6.74, 4.73, 7.66], [0.62, 13.19, 5.26], [13.22, 4.65, 1.08], [13.9, 11.9, 3.08], [13.51, 7.2, 6.22], [3.16, 6.43, 10.9], [3.3, 6.84, 6.74], [1.15, 14.48, 10.38], [5.99, 0.43, 3.64], [10.72, 8.38, 13.52], [0.34, 7.06, 14.14], [13.84, 9.51, 0.07], [7.6, 11.33, 3.0], [3.36, 1.13, 9.36], [10.04, 1.82, 12.52], [9.31, 10.16, 7.35]], "Si": [[12.92, 5.52, 8.19], [9.17, 10.45, 13.6], [13.97, 6.07, 12.09], [5.34, 14.31, 9.99], [8.57, 6.99, 12.88], [2.34, 12.31, 9.51], [0.49, 10.87, 9.36], [4.66, 13.48, 12.11], [6.94, 5.52, 5.11], [3.24, 5.15, 2.89], [3.47, 12.68, 7.44], [2.32, 10.24, 12.66], [12.83, 2.27, 6.37], [14.5, 14.02, 1.7], [11.13, 1.05, 0.09], [5.63, 12.55, 8.39], [7.03, 4.25, 12.83], [11.32, 2.78, 1.69], [13.28, 1.26, 13.93], [3.7, 11.53, 11.21], [11.2, 3.79, 5.64], [2.5, 7.9, 13.02], [13.25, 7.01, 10.03]], "Te": [[8.72, 7.39, 4.87], [14.75, 10.82, 11.85], [4.07, 7.63, 0.21], [14.32, 3.39, 8.14], [1.03, 4.56, 11.21], [12.68, 8.39, 2.34], [14.24, 13.7, 14.08], [8.02, 12.74, 7.53], [7.07, 1.81, 13.38], [10.51, 4.61, 7.97], [7.32, 3.79, 3.3], [5.23, 12.51, 3.9], [7.04, 9.62, 5.28], [2.1, 14.15, 2.54], [7.13, 1.32, 9.79], [3.27, 2.94, 4.03], [2.76, 0.24, 12.66], [8.67, 5.14, 11.11], [14.44, 1.57, 4.64], [12.36, 0.53, 2.57], [7.13, 9.63, 0.11], [5.75, 13.31, 14.32], [8.09, 14.8, 1.81], [10.38, 12.47, 14.49], [13.85, 12.52, 8.0], [10.91, 8.05, 10.12], [8.08, 10.62, 11.3], [0.25, 2.71, 0.21], [11.03, 10.69, 5.2], [6.49, 7.38, 8.36], [7.83, 5.59, 0.02], [11.41, 12.14, 11.69], [11.77, 10.56, 9.06], [5.06, 10.28, 9.45], [4.82, 6.79, 4.22], [2.4, 11.0, 5.85], [9.55, 13.21, 3.73], [9.5, 14.32, 10.83], [12.0, 4.95, 13.27], [0.42, 8.31, 8.88], [4.64, 4.19, 11.96], [3.94, 4.25, 7.47], [6.82, 1.24, 6.95], [10.01, 8.34, 1.44], [12.93, 1.8, 11.49], [2.79, 11.38, 0.07], [1.15, 6.53, 3.05], [11.98, 5.71, 4.29], [3.89, 4.84, 0.5], [11.42, 0.62, 7.67], [2.96, 0.22, 6.66]]}}, "density": {"method": "The volume that VASP's r²SCAN+rVV10 gave after the learned potential's quench.", "known_error": "It was about 4% under the measured density in 32 chalcogenide glasses and films.", "g_per_cm3": 5.24}, "thermal_conductivity": {"method": "Calculated by the harmonic theory of Allen and Feldman, in r²SCAN+rVV10 without spin, by our plane-wave PAW DFT code. That relaxed the cell's atoms again at its volume, to 0.003 eV/Å, and found its force constants by perturbation theory, at 420 eV and Γ. They were interpolated to 4×4×4 wavevectors, with the long-ranged forces of the Born charges. A mode's diffusivity sums its couplings to the others by the heat flux, and we gave that sum's delta function a Gaussian's standard deviation of 0.32 meV, which is four spacings of the lower half of the modes. The modes have Bose–Einstein statistics, and the structure is frozen at every temperature. Anharmonicity, the long free paths of sound waves, any electrons' heat and a film's interfaces are left out.", "known_error": "It usually reads low, and it failed its check on changes. For about 35 chalcogenide glasses and films at room temperature, it gave a median of about 0.75 of the measured value, and 0.6 to 1.15 for eight in ten. Most bulk selenides read about 0.7, as did Ge₂Sb₂Te₅, the best-measured film, while one laboratory's films and two Te-rich glasses mostly read high. It followed the changes among bulk Ge–Ga–Se glasses, but among like tellurides it did worse than assuming none. Other temperatures are unchecked, and many such glasses soften or crystallise below 600 K.", "at_300_k_w_per_m_k": 0.134, "along_x_y_and_z_at_300_k_w_per_m_k": [0.138, 0.134, 0.131], "by_temperature_w_per_m_k": {"100 K": 0.127, "150 K": 0.131, "200 K": 0.133, "250 K": 0.134, "300 K": 0.134, "400 K": 0.135, "500 K": 0.135, "600 K": 0.135}}, "dielectric_response": {"method": "Perturbation theory in r²SCAN+rVV10 by our DFT code, on one shifted k-point, with the ions' part from the harmonic modes at Γ. One soft mode can dominate that part in a cell.", "known_error": "These weren't checked against measurements, and defect levels in a quenched cell's gap can inflate them. In 99 chalcogenide cells the electronic constant was a median 6% above that of a method in VASP, and the static one 9%. In this cell, the program warned that the k-points may be too few for this response.", "electronic_dielectric_constant": 15.8, "static_dielectric_constant": 26.7, "mean_born_charges_e": {"Ag": 1.0, "Sb": 1.45, "Si": 1.19, "Te": -1.23}}, "run_times": ["r²SCAN+rVV10 relaxation, perturbation theory with a field and Allen–Feldman sums in our DFT code (100 atoms): 3,306 s on 16 vCPUs (AMD EPYC)."]}